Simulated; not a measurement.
{"property": "core-level binding energies and their shifts (XPS)", "surface": "amorphous SiO₂ with 4.1 OH per nm²", "species": "What this step leaves on the surface.", "step": "Later ligand exchange, on amorphous SiO₂ with 4.1 OH per nm²: first Hf(NEt₂)₄ binds at O–H and loses NEt₂ as HNEt₂; and in this step the grafted group loses NEt₂ as HNEt₂ to another O–H", "equation": "O–H* + O–Hf(NEt₂)₃* → (O)₂Hf(NEt₂)₂* + HNEt₂", "notation": "A star marks what is bound to the surface. The atoms before a grafted atom count the surface's hydrogens that its ligands have taken, and it may be bonded to more. NEt₂ is diethylamido.", "molecules": ["Hf(NEt₂)₄, tetrakis(diethylamido)hafnium", "HNEt₂, diethylamine"], "series": ["Core levels after a step on several surfaces: first Hf(NEt₂)₄ binds at X–H and loses NEt₂ as HNEt₂; and in this step the grafted group loses NEt₂ as HNEt₂ to another X–H, changing the surface", "Core levels after a step on amorphous SiO₂ with 4.1 OH per nm²: first M(NEt₂)₄ binds at O–H and loses NEt₂ as HNEt₂; and in this step the grafted group loses NEt₂ as HNEt₂ to another O–H, changing the central atom M", "Core levels after a step on amorphous SiO₂ with 4.1 OH per nm²: first HfL₄ binds at O–H and loses L as HL; and in this step the grafted group loses L as HL to another O–H, changing the ligand L"], "slab": "The slab was cut from a glass that the learned potential PET-MAD-S 1.6 quenched from the melt, and that r²SCAN+rVV10 relaxed to zero stress. Its lower part is held, and the cut bonds there are capped with H or OH. That potential chose which silanols to condense, and annealed the top, and r²SCAN+rVV10 then chose among several forms. Here its cell has 60 O, 29 Si, 30 H, Hf, 8 C and 2 N in all, on 1.45 nm², which makes 0.69 of the added species per nm². This is one patch of 1.5 nm² of one glass, whose sites differ from each other and from other patches'. It has strained small rings, and hollows about 5 Å deep. The clean face is metastable, as a rearranged form of a slab of 101 atoms lies about 1.6 eV lower in r²SCAN+rVV10.", "definition": "A binding energy is the energy that takes one electron out of that atom's core shell, with the other electrons relaxed and the nuclei held, as in the main line of an X-ray photoelectron spectrum (XPS). It counts from the clean face's vacuum level, with the substrate's own lines held where they are on the clean face, as spectra are aligned in practice. A measured spectrum counts from the sample's Fermi level, and so lies several eV lower, so it's the distances between the lines here, the substrate's included, that compare with one. A shift is this line less the other, so that a positive one is a higher binding energy. Its initial-state part is the change in the depth of the shell's Kohn–Sham level without a hole, and its final-state part is the rest, which is negative where the hole is better screened. Satellites, multiplets and vibrations are left out.", "method": "Plane-wave PAW DFT in VASP 6.6.1, in r²SCAN, HSE06 and PBEsol, all on that one structure, with a cutoff of 450 eV, real-space projectors, Gaussian smearing of 0.05 eV, the Γ point, and the Coulomb kernel cut off across the vacuum. The PAW files are O, Si_GW, H, Hf_sv_GW, C and N_GW. Each energy is the difference of two self-consistent total energies, with and without the hole (ΔSCF). The hole is spherical and has no spin, and the rest of the core is frozen. The runs have no spin. The electron leaves the slab. Our own classical correction turns the thin slab, with a hole in every cell, into a thick solid with one hole. It treats the hole as a charge in a layered dielectric (after Komsa and Pasquarello, Phys. Rev. Lett. 110, 095505, 2013), whose permittivity is the slab's own answer to a field in r²SCAN. With a hole the bands' fillings are held, with few or no empty bands, so VASP's warnings of too few bands and of their order are expected. The energy is minimised until a step gains under 3 meV, or for at most 16 steps (twice, if those still gain over 30), in PBEsol from the ground state's orbitals, and then in each other functional from the last one's. That aims at the state which grows out of the ground state, though where the hole pulls an empty level down, electrons can drift into it. Charges are Bader's, from critic2, and count the hole's own. They're only a rough guide to a shift, since a hole makes its atom's basin swell, and the border between two atoms of one element moves easily. So a species' gain of Bader electrons overstates what the hole draws from the slab, most of all where its atom is bonded to the surface. A bond here is a distance within about 0.4 Å of the sum of two covalent radii.", "scale": "The calculation gives only differences, so each functional is made to match one measured line of each element, which no shift depends on: Hf 4f7/2 at 14.2 eV from the Fermi level in hafnium (as given by the X-Ray Data Booklet), with HSE06 made to match r²SCAN on HfCl4 gas instead; N 1s at 405.52 eV in NH3 gas (as given by Jana and Herbert, 2023); C 1s at 290.84 eV in CH4 gas (as given by Wang and Chong, 2025); O 1s at 539.9 eV in H2O gas (as given by Ozaki et al., 2016); Si 2p3/2 at 107.1 eV in SiH4 gas (our estimate from the 107.3 eV that Ozaki et al., 2016 give for Si 2p, which we take for the doublet's centre). ", "known_errors": "Our lab check was on OH, water and small molecules on oxides, half of them on TiO₂. r²SCAN missed 14 measured shifts between two lines of one element in one sample by 0.30 eV on average, or 11% of their mean size (HSE06 by 0.31 eV and PBEsol by 0.29 eV), and by 1.1 at most, and had the right sign in 14 of the 14 of 0.2 eV or more. It missed 4 distances between lines of unlike elements by 0.34 eV on average, or 0.16% (HSE06 by 0.26 eV and PBEsol by 0.53 eV), and by 0.5 at most. That met our own marks. It had no case like this one, with such a species on this sort of substrate, so these values' errors may be larger. A transition metal's own line in a compound is less sure: r²SCAN missed 6 measured shifts of Ti, Cr, Fe and Co between gases by 0.45 eV on average, or 18% (HSE06 by 0.30 eV). The scale of Hf is set in a metallic crystal, and carries over to other materials less well. On such scales r²SCAN's binding energies of gases were off from measurements by -0.1 to +0.1 eV for Sn, -1.2 to -0.3 eV for Ti, -1.1 to -0.3 eV for Cr, +0.3 to +0.4 eV for Fe and +0.2 to +0.9 eV for Co (at most 0.3%), and no other element was tested. A distance between such a line and another element's has that error too, and shifts between like compounds should be surer. On the molecules by which we chose the PAW files, r²SCAN's shifts differed on average from those of all-electron PySCF, whose whole core relaxes, by 0.04 eV for Hf (2%; 3 molecules; 0.25 eV in the final-state part alone), 0.04 eV for N (1%; 8 molecules; 0.02 eV in the final-state part alone), 0.05 eV for C (1%; 10 molecules; 0.03 eV in the final-state part alone), 0.03 eV for O (2%; 8 molecules; 0.05 eV in the final-state part alone) and 0.18 eV for Si (7%; 6 molecules; 0.11 eV in the final-state part alone). In tests on a few insulators and semiconductors, a line moved by 0.03 eV on average and 0.16 at most with the holes twice as far apart, at the same coverage (21 holes, in PBEsol); by 0.03 eV on average and 0.10 at most with a thicker slab (9 holes, in PBEsol); by 0.01 eV on average and 0.08 at most with a finer k-mesh (15 holes, in PBEsol); by 0.03 eV on average and 0.13 at most with a cutoff of 600 eV and exact projectors (9 holes, in r²SCAN). Between our thin slabs of one compound, the distance of the substrate's own lines from each other varies by up to about 0.4 eV (0.7 in SrTiO₃). No shift of a surface species from a free molecule was checked against measurements, and such a one also has the error of the face's vacuum level. The lines are for this coverage, and include the field of the species in the other cells. In three PBEsol tests outside metals, a quarter of the coverage moved a line by 0.14 to 0.37 eV, or 14 to 27% of the species' change to the vacuum level. A line also depends on its structure: bonds 0.02 Å shorter moved one molecule's Hf 4f by 0.22 eV.", "substrate": {"about": "Its own lines are of a hole on one atom near the clean slab's middle, which is only 5 Å under its outermost atoms, moved by their initial-state shifts to the mean of that element's atoms there.", "binding_energy_eV": {"Si 2p3/2": {"r²SCAN": 108.86, "HSE06": 108.91, "PBEsol": 108.59}, "O 1s": {"r²SCAN": 538.2, "HSE06": 538.17, "PBEsol": 538.16}}, "standard_deviation_of_those_atoms'_levels_in_r²SCAN_eV": {"Si": 0.18, "O": 0.16}, "electronic_permittivity_in_the_slab's_middle_in_r²SCAN": 2.3, "change_of_the_vacuum_level_from_the_clean_face's_in_r²SCAN_eV": -0.28}, "lines": [{"line": "Hf 4f7/2", "atom": "Hf1", "which_is": "Hf in C8H20HfN2, bonded to 2 N, and to 2 O of the surface", "atoms_like_it_with_itself": 1, "bond_lengths_ang": {"N": [2.0, 2.01], "surface O": [1.96, 1.98]}, "height_over_the_clean_face's_outermost_heavy_atom_ang": 0.7, "binding_energy_eV": {"r²SCAN": 21.02, "HSE06": 21.02, "PBEsol": 20.71}, "shifts": [{"from": "free Hf(NEt2)4's Hf bonded to 4 N", "eV": {"r²SCAN": 0.97, "HSE06": 0.97, "PBEsol": 0.93}, "initial-state_part_in_r²SCAN_eV": 1.14, "final-state_part_in_r²SCAN_eV": -0.17}], "in_r²SCAN": {"bader_charge_without_and_with_the_hole_e": [2.44, 2.5], "species'_gain_of_bader_electrons_with_the_hole": 0.3, "correction_for_the_hole's_images_already_included_eV": 2.48}}, {"line": "N 1s", "atom": "N2", "which_is": "N in C8H20HfN2, bonded to 2 C and Hf", "atoms_like_it_with_itself": 2, "bond_lengths_ang": {"C": [1.45, 1.46], "Hf": [2.01]}, "height_over_the_clean_face's_outermost_heavy_atom_ang": 0.6, "binding_energy_eV": {"r²SCAN": 402.71, "HSE06": 402.79, "PBEsol": 402.86}, "shifts": [{"from": "free Hf(NEt2)4's N bonded to 2 C and Hf", "eV": {"r²SCAN": 0.16, "HSE06": 0.17, "PBEsol": 0.13}, "initial-state_part_in_r²SCAN_eV": 0.58, "final-state_part_in_r²SCAN_eV": -0.42}], "in_r²SCAN": {"bader_charge_without_and_with_the_hole_e": [-1.32, -1.21], "species'_gain_of_bader_electrons_with_the_hole": 0.13, "range_of_the_like_atoms'_initial-state_shifts_from_this_one_eV": [0.0, 0.19], "correction_for_the_hole's_images_already_included_eV": 2.46}}, {"line": "C 1s", "atom": "C3", "which_is": "C in C8H20HfN2, bonded to 2 H, N and C", "atoms_like_it_with_itself": 4, "bond_lengths_ang": {"H": [1.1, 1.1], "N": [1.46], "C": [1.52]}, "height_over_the_clean_face's_outermost_heavy_atom_ang": -0.7, "binding_energy_eV": {"r²SCAN": 290.58, "HSE06": 290.63, "PBEsol": 290.55}, "shifts": [{"from": "free Hf(NEt2)4's C bonded to 2 H, N and C (the mean of 8 such atoms, at 290.67 eV in r²SCAN, which lie from 290.57 to 290.90)", "eV": {"r²SCAN": -0.09, "HSE06": -0.08, "PBEsol": -0.13}, "initial-state_part_in_r²SCAN_eV": 0.46, "final-state_part_in_r²SCAN_eV": -0.55}], "in_r²SCAN": {"bader_charge_without_and_with_the_hole_e": [0.37, -0.74], "species'_gain_of_bader_electrons_with_the_hole": 0.07, "range_of_the_like_atoms'_initial-state_shifts_from_this_one_eV": [-0.18, 0.32], "correction_for_the_hole's_images_already_included_eV": 2.38}}, {"line": "C 1s", "atom": "C4", "which_is": "C in C8H20HfN2, bonded to 3 H and C", "atoms_like_it_with_itself": 4, "bond_lengths_ang": {"H": [1.09, 1.09, 1.09], "C": [1.52]}, "height_over_the_clean_face's_outermost_heavy_atom_ang": -0.6, "binding_energy_eV": {"r²SCAN": 289.62, "HSE06": 289.64, "PBEsol": 289.59}, "shifts": [{"from": "free Hf(NEt2)4's C bonded to 3 H and C", "eV": {"r²SCAN": -0.36, "HSE06": -0.36, "PBEsol": -0.38}, "initial-state_part_in_r²SCAN_eV": 0.2, "final-state_part_in_r²SCAN_eV": -0.56}], "in_r²SCAN": {"bader_charge_without_and_with_the_hole_e": [0.0, -1.1], "species'_gain_of_bader_electrons_with_the_hole": 0.05, "range_of_the_like_atoms'_initial-state_shifts_from_this_one_eV": [-0.09, 0.22], "correction_for_the_hole's_images_already_included_eV": 2.36}}, {"line": "O 1s", "atom": "O5", "which_is": "surface O bonded to Si, and to Hf of the species", "atoms_like_it_with_itself": 2, "bond_lengths_ang": {"Si": [1.59], "species Hf": [1.98]}, "height_over_the_clean_face's_outermost_heavy_atom_ang": -0.6, "binding_energy_eV": {"r²SCAN": 536.48, "HSE06": 536.48, "PBEsol": 536.52}, "shifts": [{"from": "the substrate's own line", "eV": {"r²SCAN": -1.72, "HSE06": -1.69, "PBEsol": -1.65}, "initial-state_part_in_r²SCAN_eV": -1.18, "final-state_part_in_r²SCAN_eV": -0.54}], "in_r²SCAN": {"bader_charge_without_and_with_the_hole_e": [-1.47, -0.83], "range_of_the_like_atoms'_initial-state_shifts_from_this_one_eV": [0.0, 0.15], "correction_for_the_hole's_images_already_included_eV": 2.37}}], "agreement_of_the_functionals": {"shifts_whose_sign_they_agree_on": 4, "shifts_whose_sign_they_disagree_on": 0, "other_shifts_within_0.1_eV_of_zero_in_one_or_more": 1, "their_mean_span": "0.05 eV, or 7% of the shifts' mean size"}, "clean_face's_top_atoms'_binding_energies_in_r²SCAN_eV": ["O bonded to H and Si, 0.0 Å deep: 537.80", "O bonded to H and Si, 0.4 Å deep: 538.92", "O bonded to 2 Si, 2.8 Å deep: 538.15"], "structure": {"about": "In Å, with z along the outward normal. The atoms with lines are numbered, and the rest of the species and the slab's nearest atoms follow.", "cell_ang": [[12.048, 0.0, 0.0], [-0.184, 12.041, 0.0], [0.0, 0.0, 25.0]], "atoms": ["Hf1 0.00 0.00 0.00", "N2 -2.00 0.18 -0.07", "C3 -2.51 -0.22 -1.38", "C4 -3.42 -1.44 -1.34", "O5 0.78 1.29 -1.28", "C -2.99 0.67 0.88", "C -3.75 1.90 0.40", "H -2.92 -2.28 -0.85", "H -4.35 -1.22 -0.80", "H -3.70 -1.74 -2.35", "H -3.02 0.62 -1.87", "H -1.65 -0.45 -2.03", "H -2.46 0.90 1.81", "H -3.70 -0.13 1.13", "H -4.39 1.66 -0.44", "H -4.40 2.27 1.20", "H -3.06 2.69 0.11", "C 1.71 -1.64 2.58", "C 1.54 -0.15 2.83", "N 0.73 0.46 1.81", "C 0.43 1.88 2.01", "C 1.64 2.80 1.91", "H 2.31 -2.10 3.37", "H 2.21 -1.82 1.63", "H 0.74 -2.14 2.56", "H 1.07 0.01 3.82", "H 2.53 0.32 2.88", "H -0.09 2.03 2.96", "H -0.30 2.20 1.24", "H 2.14 2.68 0.95", "H 2.37 2.59 2.70", "H 1.34 3.85 2.01", "Si 1.95 1.21 -2.35", "O 0.58 -1.73 -0.72", "O 7.43 -2.63 -4.67", "O 3.10 2.33 -2.02", "O 1.39 1.38 -3.87", "O 2.74 -0.23 -2.32", "O 5.07 0.76 -0.99", "O 7.14 0.02 -4.24", "O 0.48 -1.78 -3.37", "O 5.54 3.27 -1.49", "O 7.40 2.63 -3.16", "O -0.40 -3.80 -1.97", "Si 6.60 3.92 -2.53", "Si 0.75 -2.66 -1.99", "Si 6.76 -1.24 -5.22", "O 7.73 4.95 -2.00", "H 2.72 -0.66 -3.18", "Si 4.67 1.97 -2.00", "H 4.56 -0.05 -1.15", "Si 6.62 1.57 -4.14", "O 8.38 -4.98 -3.62", "Si 7.47 -4.27 -4.75"]}, "run_times": ["the ground state of a slab in VASP, in PBEsol and then r²SCAN and then HSE06, with its answer to a field (130 atoms): 1,079 s on 16 vCPUs (Intel Xeon).", "a core hole of a slab in VASP, in PBEsol and then r²SCAN and then HSE06, 5 runs (130 atoms): 838 to 1,269 s each on 16 vCPUs (AMD EPYC)."]}